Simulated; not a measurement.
{"formula": "HgThCl6", "space_group": "R-3", "property": "refractive index and optical absorption", "method": {"name": "r²SCAN+rVV10 by independent particles, moved to HSE06's gap, without excitons, local fields, phonons or spin–orbit coupling", "program": "dft", "known_error": "In our tests on 54 crystals with direct gaps over 1.2 eV, it missed the refractive index measured below the gap by 3% on average, while Abbe numbers were about a quarter too high, and absorption near the edge was often only half the measured."}, "notes": ["If p, d or f levels of Hg form a band edge, spin–orbit coupling mixes them, which can brighten a weak or forbidden transition, though not one that parity forbids.", "The onsets share the error of HSE06's gap. In our tests on 150 semiconductors to which it gave 1 to 4 eV, HSE06 missed the measured gap by 0.3 eV on average, and was up to about 1 eV too narrow in ionic ones.", "Coordinates of k are in the reciprocal axes of the conventional cell.", "The remaining notes are on the crystal's structure and ground state.", "The gap of a halide in r²SCAN+rVV10 is typically 25 to 35% too narrow, by our tests."], "structure": {"cell": {"a": 6.492, "c": 18.425}, "sites": [["Hg", "3a", 0, 0, 0], ["Th", "3b", 0, 0, 0.5], ["Cl", "18f", -0.0013, 0.3228, 0.2508]], "relaxed_in": "r²SCAN+rVV10", "starting_structure": "a calculated one from the Alexandria database"}, "values": {"refractive_index_at_long_wavelengths": 1.92, "electronic_permittivity": 3.7, "refractive_index_at_589_nm": 1.97, "refractive_index_at_589_nm_by_polarisation": {"across c": 1.97, "along c": 1.98}, "birefringence_at_long_wavelengths": 0.004, "birefringence_at_589_nm": 0.005, "abbe_number": 25, "onset_of_direct_absorption_at_1_per_μm_eV": 4.12, "onset_above_band_gap_eV": 0.13, "onset_of_direct_absorption_at_10_per_μm_eV": 4.65, "direct_absorption_at_589_nm_per_μm": 0, "efficiency_of_an_ideal_solar_cell_0.5_μm_thick_by_direct_absorption_percent": 0.0}, "ground_state": {"method": "r²SCAN+rVV10", "program": "dft", "energy_above_hull_meV_per_atom": 82, "magnetic_order": "none"}, "notes_on_the_results": {"notes": ["Every transition is moved up by 0.82 eV, which makes the least direct gap 3.99 eV, as in HSE06. That is also its band gap.", "The transition across r²SCAN+rVV10's least direct gap, at the zone-boundary point k = (0, 0.5, 1), is forbidden or nearly so: its Kane energy 2|p|²/m is under 0.01 eV. The first transition at that point whose mean Kane energy is 1 eV or more lies 1.95 eV higher.", "Up to 11 eV, the mean ε₂, smoothed by 0.1 eV, has peaks of 2.4 at 5.1 eV, 5.1 at 6.8 eV and 3.8 at 9.5 eV."]}, "run_times": {"this_property": ["HSE06 single point with band energies (8 atoms, 25 k-points, bands at 3 k-points): 14 s on 16 vCPUs (Intel Xeon).", "r²SCAN+rVV10 single point with independent-particle optics (8 atoms, 98 k-points, 90 bands, k·p interpolation between the k-points): 33 s on 4 vCPUs (Intel Xeon).", "r²SCAN+rVV10 single point with independent-particle optics (8 atoms, 98 k-points, 1 k-point for the optics, 30 empty bands): 23 s on 4 vCPUs (Intel Xeon).", "Together these used 7.5 vCPU-minutes."]}}